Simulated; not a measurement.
{"formula": "(NH4)2S5", "space_group": "P2_1/c", "property": "electric field gradients and quadrupole couplings", "method": {"name": "r²SCAN+rVV10", "program": "dft", "known_error": "In our tests on 74 crystals, 83 quadrupole couplings of various elements lay typically 10% from the measured ones, and within 25% four times in five, though small ones can be far off."}, "notes": ["The gradients are for atoms at rest. Vzz is the tensor's principal value of largest size. A coupling is the size of eQVzz/h, for the isotope's tabulated quadrupole moment Q (Stone, IAEA, INDC(NDS)-0833, 2021). A site's number counts its element's sites in the structure's order.", "Our tests had no ²H, and no ¹⁴N in a molecule. Where water or a CH₃, NH₃ or NH₄ group turns, a measured coupling is an average, and can be far smaller.", "The remaining notes are on the crystal's structure and ground state.", "In a crystal of molecules, the gap in r²SCAN+rVV10 was typically 35 to 45% narrower than by G₀W₀ in our tests."], "structure": {"cell": {"a": 5.317, "b": 16.006, "c": 9.31, "beta": 105.01}, "sites": [["N", "4e", 0.1462, 0.026, 0.2162], ["N", "4e", 0.2444, 0.1664, 0.5914], ["H", "4e", 0.022, 0.045, 0.2788], ["H", "4e", 0.0812, 0.5315, 0.6712], ["H", "4e", 0.0864, 0.1289, 0.5376], ["H", "4e", 0.1396, 0.0686, 0.131], ["H", "4e", 0.2259, 0.2252, 0.5429], ["H", "4e", 0.2397, 0.1706, 0.7021], ["H", "4e", 0.3351, 0.023, 0.2834], ["H", "4e", 0.4144, 0.1394, 0.5825], ["S", "4e", 0.1755, 0.1459, 0.9291], ["S", "4e", 0.2451, 0.6977, 0.3526], ["S", "4e", 0.2736, 0.5683, 0.073], ["S", "4e", 0.3898, 0.6825, 0.1702], ["S", "4e", 0.4377, 0.6113, 0.5098]], "relaxed_in": "r²SCAN+rVV10", "starting_structure": "a measured one from the Crystallography Open Database"}, "values": {"sites": {"N1": {"Vzz_1e21_V_per_m2": -0.26, "asymmetry": 0.45, "Vzz_axis": "at 74° to the line to its nearest atom, an H", "isotope": "14N", "quadrupole_coupling_size_MHz": 0.128, "highest_NQR_line_MHz": 0.11}, "N2": {"Vzz_1e21_V_per_m2": 0.98, "asymmetry": 0.51, "Vzz_axis": "towards a neighbouring H", "isotope": "14N", "quadrupole_coupling_size_MHz": 0.482, "highest_NQR_line_MHz": 0.423}, "H1": {"Vzz_1e21_V_per_m2": 2.84, "asymmetry": 0.01, "isotope": "2H", "quadrupole_coupling_size_MHz": 0.196, "highest_NQR_line_MHz": 0.148}, "H2": {"Vzz_1e21_V_per_m2": 2.83, "asymmetry": 0.01, "isotope": "2H", "quadrupole_coupling_size_MHz": 0.195, "highest_NQR_line_MHz": 0.147}, "H3": {"Vzz_1e21_V_per_m2": 2.41, "asymmetry": 0.01, "isotope": "2H", "quadrupole_coupling_size_MHz": 0.166, "highest_NQR_line_MHz": 0.125}, "H4": {"Vzz_1e21_V_per_m2": 2.64, "asymmetry": 0.01, "isotope": "2H", "quadrupole_coupling_size_MHz": 0.182, "highest_NQR_line_MHz": 0.137}, "H5": {"Vzz_1e21_V_per_m2": 2.69, "asymmetry": 0.02, "isotope": "2H", "quadrupole_coupling_size_MHz": 0.186, "highest_NQR_line_MHz": 0.141}, "H6": {"Vzz_1e21_V_per_m2": 2.63, "asymmetry": 0.02, "isotope": "2H", "quadrupole_coupling_size_MHz": 0.182, "highest_NQR_line_MHz": 0.137}, "H7": {"Vzz_1e21_V_per_m2": 2.68, "asymmetry": 0.01, "isotope": "2H", "quadrupole_coupling_size_MHz": 0.186, "highest_NQR_line_MHz": 0.14}, "H8": {"Vzz_1e21_V_per_m2": 3.18, "asymmetry": 0.02, "isotope": "2H", "quadrupole_coupling_size_MHz": 0.22, "highest_NQR_line_MHz": 0.166}, "S1": {"Vzz_1e21_V_per_m2": 26.7, "asymmetry": 0.12, "isotope": "33S", "quadrupole_coupling_size_MHz": 44.9, "highest_NQR_line_MHz": 22.5}, "S2": {"Vzz_1e21_V_per_m2": -26.2, "asymmetry": 0.55, "isotope": "33S", "quadrupole_coupling_size_MHz": 44.0, "highest_NQR_line_MHz": 23.1}, "S3": {"Vzz_1e21_V_per_m2": 25.7, "asymmetry": 0.12, "isotope": "33S", "quadrupole_coupling_size_MHz": 43.1, "highest_NQR_line_MHz": 21.6}, "S4": {"Vzz_1e21_V_per_m2": -26.6, "asymmetry": 0.6, "isotope": "33S", "quadrupole_coupling_size_MHz": 44.6, "highest_NQR_line_MHz": 23.6}, "S5": {"Vzz_1e21_V_per_m2": -27.1, "asymmetry": 0.58, "isotope": "33S", "quadrupole_coupling_size_MHz": 45.5, "highest_NQR_line_MHz": 24.0}}}, "ground_state": {"method": "r²SCAN+rVV10", "program": "dft", "energy_above_hull_meV_per_atom": 0, "magnetic_order": "none"}, "notes_on_the_results": {"notes": ["By Löwdin's projections, N1's p orbital along the axis of Vzz holds 1.41 electrons, and the two across it 1.40 each on average; N2's p orbital along the axis of Vzz holds 1.39 electrons, and the two across it 1.41 each on average. These counts move charge from anions to cations, so they compare only between sites with like neighbours, and to about 0.03 electron. In our tests an imbalance of under 0.2 electron followed the gradient poorly."]}, "run_times": {"this_property": ["r²SCAN+rVV10 single point with electric field gradients (60 atoms, 56 k-points): 28 s on 16 vCPUs (AMD EPYC).", "r²SCAN+rVV10 single point (60 atoms, 56 k-points): 36 s on 16 vCPUs (AMD EPYC).", "Together these used 17 vCPU-minutes."]}}